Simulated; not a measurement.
{"material": "amorphous Hf₈₂Zr₁₀La₈ oxide", "nominal_atomic_percent": {"Hf": 27.7, "La": 2.7, "O": 66.22, "Zr": 3.38}, "how_its_cells_were_made": "The learned potential PET-MAD-S 1.6 cooled 6 melts of about 100 atoms (starting temperature 4300 to 4500 K) at 94 to 99 K/ps, with its pressure corrected to DFT's, to 45% of their starting temperature, and then to 300 K in a few ps. VASP, in r²SCAN+rVV10 without spin, then relaxed each glass's atoms and volume at 0 K. Springs kept the hot anions from pairing. So fast a quench leaves more disorder than a real glass has, and the composition may really crystallise or unmix.", "cell": "Number 4 of 6. One cell's values scatter about the glass's.", "atoms_in_the_cell": {"Hf": 27, "La": 2, "O": 65, "Zr": 4}, "structure": {"method": "A learned potential's quench, last relaxed in r²SCAN+rVV10 by our DFT code.", "cubic_cell_side_angstrom": 10.687, "positions_angstrom": {"Hf": [[6.14, 2.87, 9.92], [3.29, 1.84, 10.42], [7.9, 3.89, 7.21], [0.67, 0.05, 0.29], [5.42, 6.37, 5.2], [9.19, 2.8, 2.17], [6.43, 0.8, 7.42], [10.11, 8.61, 3.69], [1.31, 3.68, 1.3], [1.39, 1.07, 4.17], [9.55, 5.15, 9.64], [2.63, 6.64, 2.33], [0.64, 2.08, 7.46], [0.79, 4.1, 4.89], [6.37, 1.39, 2.3], [1.56, 7.11, 9.54], [3.29, 0.08, 7.69], [10.21, 6.59, 6.71], [6.86, 8.49, 3.18], [8.41, 5.28, 4.26], [4.19, 5.61, 10.55], [8.72, 0.63, 5.11], [7.38, 7.72, 8.63], [9.44, 8.16, 0.46], [9.09, 1.99, 9.87], [4.79, 10.3, 4.82], [6.95, 5.99, 1.41]], "La": [[3.7, 3.99, 7.24], [4.89, 9.42, 0.07]], "O": [[6.0, 3.06, 7.81], [8.65, 7.56, 2.24], [9.7, 1.1, 0.89], [8.48, 5.81, 7.94], [4.49, 4.58, 5.01], [1.29, 2.16, 10.65], [9.61, 4.64, 5.93], [7.01, 4.86, 5.63], [10.55, 0.66, 9.05], [7.91, 3.78, 9.39], [6.71, 6.41, 3.56], [2.98, 10.6, 3.98], [7.98, 9.01, 10.13], [3.35, 9.13, 8.93], [4.14, 3.66, 9.7], [4.54, 0.96, 6.4], [8.32, 9.62, 3.9], [9.92, 3.2, 8.37], [1.91, 4.81, 3.06], [0.43, 8.98, 9.82], [9.22, 10.56, 6.84], [5.18, 2.22, 3.52], [3.64, 9.18, 6.26], [0.01, 2.11, 5.46], [1.14, 5.99, 5.52], [3.1, 7.53, 0.54], [4.71, 0.86, 9.02], [9.16, 7.01, 4.82], [10.0, 3.79, 0.47], [0.23, 8.51, 5.66], [1.38, 7.85, 7.6], [5.77, 10.22, 2.75], [6.02, 7.82, 1.46], [7.42, 1.21, 9.17], [1.51, 3.73, 6.83], [10.52, 10.56, 4.17], [8.08, 1.76, 3.44], [5.47, 7.2, 9.61], [2.48, 1.86, 8.39], [5.68, 8.46, 4.77], [1.43, 0.19, 6.78], [3.27, 6.15, 8.8], [4.36, 5.41, 2.0], [9.25, 8.1, 7.82], [10.56, 9.38, 1.66], [8.13, 6.46, 10.46], [6.7, 0.17, 5.49], [3.66, 7.15, 3.94], [0.38, 5.75, 8.48], [3.14, 2.89, 1.54], [10.03, 4.24, 3.43], [2.15, 5.26, 0.36], [7.58, 2.39, 0.86], [0.59, 2.18, 2.65], [7.85, 4.49, 2.39], [2.69, 0.0, 0.4], [6.03, 4.74, 0.17], [3.67, 6.56, 6.37], [1.25, 7.71, 3.36], [6.13, 9.39, 8.06], [10.65, 6.59, 0.11], [2.46, 2.8, 4.57], [5.22, 1.52, 0.65], [6.14, 6.94, 7.04], [7.99, 2.07, 6.47]], "Zr": [[3.87, 3.72, 3.33], [2.2, 7.73, 5.37], [4.4, 7.73, 7.84], [10.68, 9.56, 7.69]]}}, "density": {"method": "The volume that VASP's r²SCAN+rVV10 gave after the learned potential's quench.", "known_error": "It was 4% from the measured density (root mean square) in 45 oxide glasses and dense films.", "g_per_cm3": 8.85}, "thermal_conductivity": {"method": "Calculated by the harmonic theory of Allen and Feldman, in r²SCAN+rVV10 without spin, by our plane-wave PAW DFT code. That relaxed the cell's atoms again at its volume, to 0.003 eV/Å, and found its force constants by perturbation theory, at 500 eV and Γ. They were interpolated to 4×4×4 wavevectors, with the long-ranged forces of the Born charges. A mode's diffusivity sums its couplings to the others by the heat flux, and we gave that sum's delta function a Gaussian's standard deviation of 1.2 meV, which is four spacings of the lower half of the modes. The modes have Bose–Einstein statistics, and the structure is frozen at every temperature. Anharmonicity, the long free paths of sound waves, any electrons' heat and a film's interfaces are left out.", "known_error": "It usually reads low, and it failed its check on films. For about 55 bulk oxide glasses at room temperature, it gave a median 0.8 of the measured value, and 0.65 to 1.1 for eight in ten. About a quarter of those were measured as diffusivities, which we multiplied by our own heat capacities. For 19 oxide and nitride films the median was 0.8 too, but that range was 0.5 to 1.6, and it predicted the changes between one laboratory's films no better than assuming none. In–Zn and In–Ga–Zn oxides read 0.45 to 0.75, and no oxide of Hf or Zr could be checked. Other temperatures are nearly unchecked, and the cold values can be much lower still, as Si₃N₄'s was at 100 K.", "at_300_k_w_per_m_k": 0.848, "along_x_y_and_z_at_300_k_w_per_m_k": [0.898, 0.838, 0.808], "by_temperature_w_per_m_k": {"100 K": 0.406, "150 K": 0.567, "200 K": 0.692, "250 K": 0.783, "300 K": 0.848, "400 K": 0.93, "500 K": 0.975, "600 K": 1.0}}, "dielectric_response": {"method": "Perturbation theory in r²SCAN+rVV10 by our DFT code, on a shifted 2×2×2 mesh, with the ions' part from the harmonic modes at Γ. One soft mode can dominate that part in a cell.", "known_error": "These weren't themselves checked against measurements. In 356 oxide cells both constants were a median 2% above those of a method in VASP, whose static constant erred by about 25% against measured oxides. That one was 1.6 to 1.8 times too high for five of nine films with much La or Zr, and only 0.4 to 0.6 of the four highest measured constants, those of Nb₂O₅, SrTa₂O₆, LaLuO₃ and a bismuth borate.", "electronic_dielectric_constant": 4.43, "static_dielectric_constant": 21.4, "mean_born_charges_e": {"Hf": 4.94, "La": 4.35, "O": -2.5, "Zr": 5.07}}, "run_times": ["r²SCAN+rVV10 relaxation, perturbation theory with a field and Allen–Feldman sums in our DFT code (98 atoms): 782 s on 16 vCPUs (AMD EPYC)."]}